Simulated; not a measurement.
{"formula": "Zn2Si2As3P", "space_group": "C2", "property": "point defect", "of": {"defect": "P vacancy"}, "method": {"name": "HSE06 supercell at one k-point, with the atoms held where r²SCAN left them after a search in PBEsol, and corrected for its size", "program": "VASP 6.6.1, with our DFT code for the band gap and the permittivities, and pydefect 0.10.1 for the correction", "known_error": "Seven anion vacancies' levels were 0.5 eV from measured ones on average."}, "notes": ["Charges from +3 to −3 were calculated, in a supercell of 48 atoms whose images lie 10.3 Å apart. There, at one mean-value k-point, away from Γ, VASP relaxed 21 defect structures with PBEsol, and then, with r²SCAN, the best at each charge that the defect held. A relaxation stops, often at its first step in the second functional, once it is predicted to gain under 4 meV more in the first or 8 meV in the second, and that gain is counted. One that runs out of steps may have up to 50 meV left. The size correction (after Kumagai and Oba) uses a static permittivity of 12.2 to 12.3 by axis.", "The remaining notes are on the crystal's structure and ground state.", "The gap in r²SCAN is typically 20 to 30% too narrow, by our tests."], "caution": "Some of these results are doubtful; see the notes after them.", "structure": {"cell": {"a": 12.112, "b": 5.557, "c": 5.537, "beta": 116.85}, "sites": [["Zn", "4c", 0.1212, 0, 0.8621], ["Si", "4c", 0.1232, 0.514, 0.3786], ["As", "2a", 0, 0.2726, 0], ["As", "4c", 0.2499, 0.7599, 0.2611], ["P", "2b", 0, 0.74, 0.5]], "relaxed_in": "r²SCAN", "starting_structure": "a calculated one from the Materials Project"}, "values": {"host_band_gap_eV": 1.79, "stable_charges": [1, 0, -1, -2], "transition_levels": [{"charges": "+1/0", "above_valence_band_eV": 0.74, "below_conduction_band_eV": 1.05}, {"charges": "0/-1", "above_valence_band_eV": 0.75, "below_conduction_band_eV": 1.04}, {"charges": "-1/-2", "above_valence_band_eV": 1.65, "below_conduction_band_eV": 0.14}]}, "ground_state": {"method": "r²SCAN", "program": "our DFT code", "energy_above_hull_meV_per_atom": 4, "magnetic_order": "none"}, "notes_on_the_results": {"notes": ["VASP then ran HSE06 on five of the defect's structures and on the perfect cell, with the atoms held. Those are the states that were stable in r²SCAN or might become so, and the hybrid hasn't tested any other charge. The valence-band top is the perfect cell's highest level, moved by r²SCAN's step from its k-point to the true top, and the gap of 1.8 eV is HSE06's by our DFT code.", "As the Fermi level rises through the gap, the defect's charge goes from +1 to 0, then −1, then −2. (+1/0) lies 0.74 eV above the valence-band top and 1.05 eV below the conduction-band bottom. (0/−1) lies 0.75 eV above the valence-band top and 1.04 eV below the conduction-band bottom. (−1/−2) lies 1.65 eV above the valence-band top and 0.14 eV below the conduction-band bottom.", "Counting from the valence-band top, the study from r²SCAN's energies, in the same gap, has (+1/−1) at 0.78 eV; (−1/−2) at 1.45 eV.", "At a charge of +1, its 2 nearest Si (at first 2.27 Å away) move about 0.2 Å inwards, and its 2 nearest Zn (at first 2.37 Å away) move about 0.35 Å outwards. At a charge of 0, with one unpaired electron and 60% of the atoms' spin on two Si and two As, its 2 nearest Si (at first 2.27 Å away) move about 0.25 Å inwards, and its 2 nearest Zn (at first 2.37 Å away) move about 0.3 Å outwards. At a charge of −1, one Zn atom nearby moves 1.4 Å towards the site, and then has 2 Si at 2.47 to 2.55 Å and 2 As at 2.79 to 2.92 Å. At a charge of −2, with one unpaired electron and 48% of the atoms' spin on two Zn, one Zn atom nearby moves 2.2 Å, into the empty site, and then has 2 Si at 2.34 to 2.38 Å and 1 Zn at 2.48 Å.", "That near the conduction-band bottom, and at so high a charge, (−1/−2) may not lie in the gap at all, given the error of the correction for the cell's size.", "At a charge of −2 it has in effect become Zn on P's site beside a vacancy of Zn. No barrier to that change was calculated, so a plain vacancy may persist, with other levels. Only the nearest neighbours are listed, so longer bonds may be left out.", "The charge 0 is stable by only 0.01 eV, which is within this method's error, so it may not be stable at all."]}, "run_times": {"this_property": ["Our DFT code, r²SCAN single point (8 atoms, 60 k-points): 9 s on 4 vCPUs (AMD EPYC).", "Our DFT code, HSE06 single point with band energies (8 atoms, 5×5×5 k-mesh, bands at 3 k-points): 1.8 min on 16 vCPUs (AMD EPYC).", "Our DFT code, r²SCAN single point with band energies (8 atoms, 135 k-points, bands at 4 k-points): 13 s on 4 vCPUs (AMD EPYC).", "Our DFT code, r²SCAN DFPT Γ-point phonons, permittivity and Born charges with their ground state (8 atoms, 128 k-points, 9×9×9 k-mesh for the density and further k-points of its own for the field's response): 88 s on 16 vCPUs (AMD EPYC).", "pydefect, finite-size charge corrections, 26 runs: 2 to 3 s each on 4 vCPUs (Intel Xeon), summing to 55 s.", "Its runs, timed or not, include those on the perfect crystal, and the semilocal search for the defect's structures."]}}